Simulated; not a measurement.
{"formula": "Li5ReO6", "space_group": "C2/m", "property": "point defect", "of": {"defect": "Zn on Li's site", "site": ["Li", "4g", 0, 0.3233, 0]}, "method": {"name": "r²SCAN supercell at one k-point, searched from several starting structures in PBEsol, relaxed in VASP, given its energies by single points in our DFT code, corrected for its size, and set against HSE06's band edges", "program": "VASP 6.6.1 for the supercells' structures, with our DFT code for their energies, our DFT code for the band edges and the permittivity, and pydefect 0.10.1 for the correction", "known_error": "Twenty donors' levels were 0.15 eV from measured ones on average, but the seven deeper than 0.1 eV were 0.4 off and the worst 1.4; formation energies were 0.5 eV off for Schottky and Frenkel pairs, nearly all in halides, and a like calculation of neutral oxygen vacancies was 0.8 eV off. All those tests but the oxygen vacancies' had VASP's energies for the supercells, and not our DFT code's. The cells weren't relaxed again in our DFT code, which would usually change the energies only slightly. A capture's relaxation and emission peak are more sensitive to that."}, "notes": ["Charges from +1 to −1 were calculated, in a supercell of 96 atoms whose images lie 10.0 Å apart. There, at one mean-value k-point, away from Γ, VASP relaxed twelve defect structures with PBEsol, and then, with r²SCAN, the best at each charge that the defect held. A relaxation stops, often at its first step in the second functional, once it is predicted to gain under 4 meV more in the first or 8 meV in the second, and that gain is counted. One that runs out of steps may have up to 50 meV left. The size correction (after Kumagai and Oba) uses a static permittivity of 18 to 25 by axis. Of three sites it is on the one that is lowest at a charge of +1, by 0.09 and 0.17 eV in PBEsol. Its other charges were started only there, and on another site its levels may differ.", "The remaining notes are on the crystal's structure and ground state.", "The gap in r²SCAN is typically 20 to 30% too narrow, by our tests."], "caution": "Some of these results are doubtful; see the notes after them.", "structure": {"cell": {"a": 5.029, "b": 8.676, "c": 4.997, "beta": 110.03}, "sites": [["Li", "2a", 0, 0, 0], ["Li", "4g", 0, 0.3233, 0], ["Li", "4h", 0, 0.1663, 0.5], ["Re", "2d", 0, 0.5, 0.5], ["O", "4i", 0.2717, 0, 0.7266], ["O", "8j", 0.2304, 0.3468, 0.734]], "relaxed_in": "r²SCAN", "starting_structure": "a measured one from the Crystallography Open Database"}, "values": {"host_band_gap_eV": 3.6, "stable_charges": [1, 0], "further_charges_may_be_stable": true, "transition_levels": [{"charges": "+1/0", "above_valence_band_eV": 2.78, "below_conduction_band_eV": 0.82, "kind": "electron localised at the defect"}], "formation_energy_with_fermi_level_at_valence_band_top_eV": {"+1": -2.71, "0": 0.06}, "formation_energy_with_fermi_level_in_mid_gap_eV": -0.91, "growth_for_these_energies": {"favours_the_defect": "most", "chemical_potentials_from_elements_at_0_K_eV": {"Zn": -0.73, "Li": -2.09}, "in_equilibrium_with": ["elemental Re", "solid ZnO from the Materials Project", "solid Li₃Re₃O₈ from our own calculations"]}, "unpaired_electrons": {"+1": 0, "0": 1}, "capture_of_a_carrier": {"charge_before": 0, "captures": "hole", "zero_phonon_line_eV": 2.78, "relaxation_energy_eV": 0.85, "mean_phonon_energy_meV": 80, "huang_rhys_factor": 10.6, "classical_barrier_to_nonradiative_capture_eV": 1.1, "emission_peak_if_radiative_eV": 1.93, "emission_width_at_300_K_eV": 0.64}}, "ground_state": {"method": "r²SCAN", "program": "our DFT code", "energy_above_hull_meV_per_atom": 0, "magnetic_order": "none"}, "notes_on_the_results": {"notes": ["Aligned by the mean electrostatic potential, HSE06's valence-band top lies 0.75 eV below r²SCAN's, and its conduction-band bottom 0.28 eV above r²SCAN's, whose gap is 2.57 eV with the supercell's settings. These values leave out spin–orbit coupling, which narrows the ground state's gap by 0.08 eV. Unless it is said below, a deep level stays put while those edges move, so its depth changes by that edge's shift.", "The formation energies and levels are from single points in our DFT code with r²SCAN, at the same k-point, on the structures that VASP relaxed: the perfect cell's and the defect's at charges of +1, 0 and −1, and also as the trapped electron distorts it. The elements' energies are our DFT code's too, as the chemical potentials are. The structures, the spins, the orbitals that decide which states count and the relaxation that follows a capture are VASP's. So are r²SCAN's own gap and band edges above, and the energy by which the perfect crystal traps a carrier, which therefore compares only roughly with the energies here.", "At the level (+1/0) the electron is localised on a single Re (one with 6 O neighbours). Its energy is taken from the orbital that it fills, in the distorted cell with that orbital empty, since r²SCAN would spread it out, and moves with the conduction-band bottom from r²SCAN to HSE06. It isn't known whether the defect can turn negative, since no starting structure put a second electron into the first one's distortion.", "At a charge of +1, it has 6 O at 2.06 to 2.14 Å, where Li had 6 O at 2.05 to 2.13 Å. At a charge of 0 the defect has the localised electron. 61% of its orbital is on one Re, with 20% in all on two O nearby. The Re's 6 bonds to O, of 1.85 to 1.95 Å, lengthen by between 0.00 and 0.07 Å. Farther out, two Li at 4.12 to 4.21 Å move most, by 0.11 Å inwards.", "At a charge of 0 the defect can capture a hole from the valence-band top, which frees 2.78 eV. The atoms then move, by 1.1 amu^½ Å in mass-weighted distance, and give 0.85 eV to phonons, so the emission peaks at 1.93 eV. Of that relaxation, 0.39 eV is the correction for the cell's size, mostly for the ions' polarisation beyond it. The motion and its forces are only those within the cell. By the forces that set off that motion, the phonons' mean energy is 80 meV, and so the Huang–Rhys factor is 11. That makes the band 0.61 eV wide at half its height in the cold, and 0.64 eV at 300 K. The two states' parabolas cross 1.1 eV up, which is the classical barrier to capture without light. Any error in HSE06's gap passes into these energies. Stiff modes rule the phonons' mean energy, so the Huang–Rhys factor is a lower bound. The hole is taken from its band's edge, though by this method it first traps itself in this crystal, by 0.87 eV, which would lower the zero-phonon line by as much. In our tests in GaN, this method's emission peaks were 0.15 to 0.9 eV too low.", "At a charge of −1 the extra electrons spread widely from each of the search's usual starting structures that settled in PBEsol, whose conduction band lies too low. So four distorted starting structures were relaxed again at a k-point where that band lies 0.13 eV higher. None gave a settled structure with those electrons localised in the gap. A DX centre isn't ruled out.", "By this method an electron also traps itself in the perfect crystal, by 0.51 eV, so no more than the rest of its depth binds it to the defect.", "O₂ is taken as no richer than at 1000 K and 1 bar, and all else is at 0 K. With the Fermi level less than 2.71 eV above the valence-band top its energy is below zero, so it would form until it had pushed the Fermi level back.", "Only the nearest neighbours are listed, so longer bonds may be left out. HSE06 often makes so wide a gap too narrow, by a few tenths of an eV or, in the widest, by over 2 eV, so levels may lie further from one edge or both than is given, and one just inside the true gap may be missed. The edges' error also passes into the formation energies of charged states, and of those with a shallow or localised carrier."]}, "run_times": {"this_property": ["Our DFT code, r²SCAN single point (12 atoms, 100 k-points): 5 s on 4 vCPUs (AMD EPYC).", "Our DFT code, HSE06 single point with band energies (12 atoms, 100 k-points, bands at 6 k-points): 57 s on 16 vCPUs (Intel Xeon).", "Our DFT code, r²SCAN single point with band energies (12 atoms, 6×6×6 k-mesh, bands at 4 k-points): 5 s on 4 vCPUs (AMD EPYC).", "Our DFT code, r²SCAN DFPT Γ-point phonons, permittivity and Born charges with their ground state (12 atoms, 135 k-points, further k-points of its own for the field's response): 17 s on 16 vCPUs (AMD EPYC).", "pydefect, finite-size charge corrections, 18 runs: 2 to 4 s each on 4 vCPUs (AMD EPYC), summing to 48 s.", "Our DFT code, r²SCAN single point, 5 runs (96 atoms, 1 k-point): from 32 s (charged cell) to 65 s (spin-polarised) on 4 vCPUs (Intel Xeon), summing to 3.8 min.", "Our DFT code, r²SCAN single point with band energies (12 atoms, 6×6×6 k-mesh, bands at 18 k-points): 14 s on 4 vCPUs (Intel Xeon).", "Its runs, timed or not, include those on the perfect crystal, and any on an element, but not those behind its hull of competing phases."]}}